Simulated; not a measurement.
{"material": "amorphous Al₄₅B₃₉Si₁₆ oxynitride with 46% N", "nominal_atomic_percent": {"Al": 19.7, "B": 17.07, "N": 25.86, "O": 30.36, "Si": 7.0}, "how_its_cells_were_made": "The learned potential PET-MAD-S 1.6 cooled 6 melts of about 100 atoms (starting temperature 3600 to 4200 K) at 100 to 120 K/ps, with its pressure corrected to DFT's, to 45% of their starting temperature, and then to 300 K in a few ps. VASP, in r²SCAN+rVV10 without spin, then relaxed each glass's atoms and volume at 0 K. Springs kept the hot anions from pairing. So fast a quench leaves more disorder than a real glass has, and the composition may really crystallise or unmix.", "caution": "Some of these results are doubtful; see the notes after them.", "cell": "Number 3 of 6. One cell's values scatter about the glass's.", "atoms_in_the_cell": {"Al": 19, "B": 16, "N": 25, "O": 29, "Si": 7}, "structure": {"method": "A learned potential's quench, last relaxed in r²SCAN+rVV10 by our DFT code.", "cubic_cell_side_angstrom": 10.155, "positions_angstrom": {"Al": [[5.81, 7.65, 6.72], [8.1, 2.61, 3.27], [2.1, 7.65, 0.61], [1.73, 9.01, 3.14], [9.11, 4.84, 0.64], [4.88, 4.99, 7.3], [9.95, 5.07, 5.62], [4.44, 3.01, 0.51], [2.48, 5.85, 3.19], [8.88, 9.79, 3.56], [6.61, 2.15, 7.44], [3.04, 0.79, 1.33], [0.97, 0.99, 7.39], [8.82, 8.98, 6.95], [4.73, 2.11, 3.69], [1.99, 4.08, 8.27], [6.27, 9.33, 3.24], [6.83, 9.28, 9.14], [8.24, 5.86, 3.04]], "B": [[8.13, 7.92, 1.31], [0.7, 1.54, 2.54], [8.87, 1.35, 1.2], [4.6, 9.15, 0.66], [9.21, 5.02, 8.0], [6.91, 1.6, 10.07], [3.03, 5.21, 0.37], [8.93, 0.85, 9.0], [7.09, 4.85, 6.75], [0.41, 2.57, 9.81], [9.87, 7.5, 4.13], [1.42, 3.85, 1.6], [0.64, 3.55, 3.95], [9.17, 2.47, 5.73], [7.74, 0.7, 5.22], [3.49, 6.92, 8.6]], "N": [[6.32, 3.93, 7.51], [6.14, 5.91, 6.07], [8.09, 4.17, 2.06], [5.07, 9.52, 9.51], [8.36, 9.63, 5.36], [1.08, 2.95, 2.72], [3.2, 4.42, 6.93], [9.43, 3.29, 4.51], [5.63, 8.09, 4.64], [9.37, 6.3, 4.36], [9.41, 1.24, 2.53], [3.85, 5.72, 4.41], [7.79, 1.93, 5.96], [1.62, 0.5, 2.35], [6.45, 5.85, 3.22], [2.39, 7.55, 7.83], [7.5, 0.93, 8.9], [9.61, 1.52, 10.11], [3.23, 6.49, 9.95], [1.43, 4.65, 4.58], [0.12, 8.68, 3.76], [8.53, 4.9, 6.76], [0.56, 5.28, 7.83], [2.42, 4.86, 1.65], [0.55, 3.79, 0.41]], "O": [[7.3, 0.75, 3.77], [1.19, 2.42, 8.64], [7.48, 1.35, 1.15], [3.16, 9.18, 0.8], [4.16, 1.96, 2.03], [2.91, 8.77, 4.35], [3.28, 4.1, 9.67], [8.58, 5.04, 9.2], [8.71, 6.66, 1.48], [1.4, 9.79, 6.3], [3.66, 2.95, 4.7], [7.82, 8.46, 0.13], [4.19, 9.0, 6.52], [2.01, 7.39, 2.35], [2.71, 0.14, 8.17], [9.86, 7.69, 7.28], [9.63, 0.13, 8.07], [5.05, 1.29, 7.56], [0.64, 7.44, 9.81], [4.74, 6.75, 8.0], [5.29, 9.09, 1.81], [7.83, 8.65, 2.52], [6.26, 3.05, 3.39], [0.14, 2.15, 6.4], [5.88, 2.38, 9.89], [4.89, 0.37, 4.19], [3.5, 1.56, 9.93], [7.11, 8.54, 7.56], [5.22, 4.38, 1.27]], "Si": [[6.36, 4.39, 2.37], [3.07, 4.36, 5.25], [0.77, 6.98, 8.24], [4.2, 0.64, 8.74], [4.32, 9.15, 4.87], [2.59, 9.04, 7.08], [5.47, 6.29, 4.5]]}}, "density": {"method": "The volume that VASP's r²SCAN+rVV10 gave after the learned potential's quench.", "known_error": "It was 4% from the measured density (root mean square) in 45 oxide glasses and dense films.", "g_per_cm3": 2.69}, "thermal_conductivity": {"method": "Calculated by the harmonic theory of Allen and Feldman, in r²SCAN+rVV10 without spin, by our plane-wave PAW DFT code. That relaxed the cell's atoms again at its volume, to 0.003 eV/Å, and found its force constants by perturbation theory, at 500 eV and Γ. They were interpolated to 4×4×4 wavevectors, with the long-ranged forces of the Born charges. A mode's diffusivity sums its couplings to the others by the heat flux, and we gave that sum's delta function a Gaussian's standard deviation of 1.9 meV, which is four spacings of the lower half of the modes. The modes have Bose–Einstein statistics, and the structure is frozen at every temperature. Anharmonicity, the long free paths of sound waves, any electrons' heat and a film's interfaces are left out.", "known_error": "It usually reads low, and it failed its check on films. For about 55 bulk oxide glasses at room temperature, it gave a median 0.8 of the measured value, and 0.65 to 1.1 for eight in ten. About a quarter of those were measured as diffusivities, which we multiplied by our own heat capacities. For 19 oxide and nitride films the median was 0.8 too, but that range was 0.5 to 1.6, and it predicted the changes between one laboratory's films no better than assuming none. In–Zn and In–Ga–Zn oxides read 0.45 to 0.75, and no oxide of Hf or Zr could be checked. Other temperatures are nearly unchecked, and the cold values can be much lower still, as Si₃N₄'s was at 100 K.", "at_300_k_w_per_m_k": 1.13, "along_x_y_and_z_at_300_k_w_per_m_k": [1.23, 1.04, 1.12], "by_temperature_w_per_m_k": {"100 K": 0.456, "150 K": 0.704, "200 K": 0.89, "250 K": 1.03, "300 K": 1.13, "400 K": 1.27, "500 K": 1.35, "600 K": 1.4}}, "dielectric_response": {"method": "Perturbation theory in r²SCAN+rVV10 by our DFT code, on a shifted 2×2×2 mesh, with the ions' part from the harmonic modes at Γ. One soft mode can dominate that part in a cell.", "known_error": "These weren't themselves checked against measurements. In 356 oxide cells both constants were a median 2% above those of a method in VASP, whose static constant erred by about 25% against measured oxides. That one was 1.6 to 1.8 times too high for five of nine films with much La or Zr, and only 0.4 to 0.6 of the four highest measured constants, those of Nb₂O₅, SrTa₂O₆, LaLuO₃ and a bismuth borate.", "electronic_dielectric_constant": 3.18, "static_dielectric_constant": 7.45, "mean_born_charges_e": {"Al": 2.83, "B": 2.02, "N": -2.16, "O": -1.85, "Si": 3.1}}, "notes_on_the_results": {"caution": ["In this cell, as last relaxed in r²SCAN+rVV10 by our DFT code, boron has only two neighbours within 2 Å at 1 of 16 sites. The learned potential's fast quench often leaves such atoms, which a real glass needn't have. In r²SCAN+rVV10, cells with them typically have a harmonic mode at 1,800 to 2,100 cm⁻¹, which cells without them lack."]}, "run_times": ["r²SCAN+rVV10 relaxation, perturbation theory with a field and Allen–Feldman sums in our DFT code (96 atoms): 209 s on 16 vCPUs (AMD EPYC)."]}